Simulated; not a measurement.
{"formula": "Mo3Zn2N", "space_group": "P4_132", "property": "electric field gradients and quadrupole couplings", "method": {"name": "r²SCAN", "program": "dft", "known_error": "In our tests on 74 crystals, 83 quadrupole couplings of various elements lay typically 10% from the measured ones, and within 25% four times in five, though small ones can be far off."}, "notes": ["The gradients are for atoms at rest. Vzz is the tensor's principal value of largest size. A coupling is the size of eQVzz/h, for the isotope's tabulated quadrupole moment Q (Stone, IAEA, INDC(NDS)-0833, 2021)."], "caution": "Some of these results are doubtful; see the notes after them.", "values": {"sites": {"Mo": {"Vzz_1e21_V_per_m2": 8.88, "asymmetry": 0.46, "isotope": "95Mo", "quadrupole_coupling_size_MHz": 4.72, "highest_NQR_line_MHz": 1.37}, "Zn": {"Vzz_1e21_V_per_m2": -2.2, "asymmetry": 0.0, "isotope": "67Zn", "quadrupole_coupling_size_MHz": 6.49, "highest_NQR_line_MHz": 1.95}, "N": {"Vzz_1e21_V_per_m2": -0.43, "asymmetry": 0.0, "Vzz_axis": "along ⟨111⟩", "isotope": "14N", "quadrupole_coupling_size_MHz": 0.212, "highest_NQR_line_MHz": 0.159}}}, "structure": {"cell": {"a": 6.771}, "sites": [["Mo", "12d", 0.125, 0.2061, 0.4561], ["Zn", "8c", 0.0699, 0.0699, 0.0699], ["N", "4a", 0.375, 0.375, 0.375]], "relaxed_in": "r²SCAN", "starting_structure": "a calculated one from the Alexandria database"}, "ground_state": {"method": "r²SCAN", "program": "dft", "energy_above_hull_meV_per_atom": 33, "magnetic_order": "none"}, "notes_on_the_results": {"notes": ["Among the atoms of N, Vzz lies along 4 different directions.", "By Löwdin's projections, N's p orbital along the axis of Vzz holds 1.38 electrons, and the two across it 1.38 each on average. These counts move charge from anions to cations, so they compare only between sites with like neighbours, and to about 0.03 electron. In our tests an imbalance of under 0.2 electron followed the gradient poorly.", "At Mo and Zn, a coarser mesh of k-points may change the gradient by up to a quarter, or by 0.04 × 10²¹ V/m² where it is small."]}, "run_times": {"this_property": ["r²SCAN single point with electric field gradients, 2 runs (24 atoms): 21 s (500 k-points) and 24 s (686 k-points) on 16 vCPUs (AMD EPYC).", "r²SCAN single point (24 atoms, 500 k-points): 24 s on 16 vCPUs (AMD EPYC).", "Together these used 18 vCPU-minutes."]}}